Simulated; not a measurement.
{"formula": "BaZn3", "space_group": "Pmmn", "property": "optical response and colour of a metal", "method": {"name": "r²SCAN", "program": "dft", "known_error": "In our tests on 21 metals, its reflectance near 633 nm missed the measured one by 4 percentage points in the median, but by 19 to 28 in copper, TiN and AuAl₂, and in an earlier test by 38 in VN."}, "notes": ["The spectrum is that of independent particles, without local fields or spin–orbit coupling. The free electrons' damping isn't calculated, but taken as 0.1 eV. The transitions between bands are smeared by 0.1 eV, and their lifetimes, which would smooth peaks and dips, are left out.", "A reflectance is a flat surface's at normal incidence, and the colour is that of its mirror reflection in daylight. They and ε are means over polarisations. The film is free-standing and has that mean ε, and the sunlight is AM1.5G. The sphere is far smaller than the wavelength, and a value for a range is a mean over photon energy. The dip is the lowest clear local minimum from 390 to 750 nm, and its place is only rough.", "The lowest plasmon is taken as the first energy at which ε₁ rises through zero with an ε₂ under 2, or under 5 if that zero is sharp. The strongest peak of energy loss can lie far higher. Over 8 eV ε₁ often grazes zero, so the plasmon can be many eV wide, and another zero could have counted. Its energy hasn't been tested against measurement."], "caution": "The crystal's structure or ground state is in some doubt; see the notes after the results.", "values": {"unscreened_plasma_energy_of_free_electrons_eV": 4.37, "least_unscreened_plasma_energy_over_polarisations_eV": 1.99, "polarisation_of_plasmon_and_onset": "along a", "lowest_plasmon_eV": 9.38, "interband_onset_eV": null, "reflectance_percent": {"450 nm": 46, "550 nm": 51, "633 nm": 60, "650 nm": 61}, "permittivity_at_633_nm": {"ε1": -5.4, "ε2": 11}, "dip_in_reflectance": {"wavelength_nm": 470, "reflectance_percent": 45}, "interband_ε2": {"0.5 eV": 70, "0.75 eV": 41, "1 eV": 27, "1.25 eV": 21, "1.5 eV": 15, "2 eV": 11, "3 eV": 12, "5 eV": 3.6}, "plasmonic_quality_−ε1/ε2_at_633_nm": 0.48, "colour_CIELAB": {"L*": 78, "a*": 7, "b*": 6, "C*": 9}, "sunlight_absorbed_by_an_opaque_piece_percent": 38, "daylight_through_a_10_nm_film_percent": 40, "width_of_hyperbolic_range_eV": 0.0, "absorption_of_a_small_sphere_in_water_um2_per_um3": {"400 to 700 nm": 21, "700 to 1350 nm": 4.6}, "mean_interband_ε2_from_800_to_2500_nm": 32}, "structure": {"origin_choice": 2, "cell": {"a": 4.339, "b": 7.035, "c": 6.381}, "sites": [["Ba", "2a", 0.25, 0.25, 0.1009], ["Zn", "2b", 0.25, 0.75, 0.3596], ["Zn", "4e", 0.25, 0.0545, 0.5966]], "relaxed_in": "r²SCAN", "starting_structure": "a calculated one from the Open Quantum Materials Database"}, "ground_state": {"method": "r²SCAN", "program": "dft", "energy_above_hull_meV_per_atom": 20, "magnetic_order": "none"}, "notes_on_the_results": {"notes": ["The free electrons' plasma energy is 4.37 eV (5.4 along a, 4.9 along b and 2.0 along c). The plasmon is given for light polarised along a, where the crystal conducts best. With the transitions between bands, the lowest plasmon lies at 9.38 eV, where that polarisation's ε₁ rises through zero and ε₂, with the free electrons' part, is 0.50.", "Up to 8 eV, the mean ε₂ of the transitions between bands has a local peak of 13 at 2.9 eV. For light polarised along a, the ε₂ of the transitions between bands is already over 1 at 0.3 eV, the lowest energy that is looked at, so no onset is given. A clear window, in which it stays under 1 just above the plasmon, is looked for only where the plasmon lies under 5 eV.", "At 633 nm, by axis, ε is −11 + 8.3i along a, −9.0 + 11i along b and 3.8 + 14i along c. Depending on the polarisation, it reflects 72% along a, 65% along b and 44% along c, a contrast of 28 points.", "Between 0.5 and 5 eV, a small sphere of it in water absorbs with its most prominent peak at 2.40 eV, where its cross-section for each volume is 26 μm² per μm³ and ε is −3.4 + 6.2i for the polarisation that absorbs most. By 5 eV that cross-section has risen further, to 155. The sphere's plasmon needs ε₁ near −3.5 and a small ε₂.", "From 0.37 eV to 3.12 eV, ε₁ is negative for one polarisation and positive for another. But to count as hyperbolic it has to be larger in size than ε₂ in both, and no such range is 0.05 eV wide. Within that stretch it comes nearest at 0.72 eV, where ε is −84 + 73i along a, −59 + 53i along b and 12 + 23i along c.", "The remaining notes are on the crystal's structure and ground state.", "Learned potentials relaxed some other structures of this formula and put them higher, and DFT didn't calculate them, so one may still be lower."]}, "run_times": {"this_property": ["r²SCAN single point with independent-particle optics (8 atoms, 320 k-points, 65 empty bands, k·p interpolation between the k-points): 14 min on 4 vCPUs (AMD EPYC)."]}}